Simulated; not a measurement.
{"formula": "MgAgZn2", "space_group": "P4mm", "property": "plasma frequency and Fermi velocity", "method": {"name": "r²SCAN", "program": "The DFT code and BoltzTraP2 26.3.1", "known_error": "In our tests on 28 metals, its plasma frequencies missed the measured ones by 13% in the median and were mostly too high, most of all in the magnets Fe and FeSn, at 1.7 and 2.6 times the measured."}, "notes": ["BoltzTraP2 interpolated the bands from 1276 irreducible k-points. The sums over the Fermi surface are at 300 K, without spin–orbit coupling. The plasma frequency is Drude's, unscreened. All electrons are taken to have one mean free path λ, which isn't calculated. Correlations that make electrons heavier are left out."], "structure": {"cell": {"a": 3.157, "c": 6.486}, "sites": [["Mg", "1a", 0, 0, 0], ["Ag", "1b", 0.5, 0.5, 0.2737], ["Zn", "1a", 0, 0, 0.5152], ["Zn", "1b", 0.5, 0.5, 0.7297]], "relaxed_in": "r²SCAN", "starting_structure": "a calculated one from the Alexandria database"}, "values": {"plasma_frequency_eV": 7.25, "rms_fermi_velocity_1e5_m_per_s": 12.4, "resistivity_times_mean_free_path_1e-16_ohm_m2": 12.3, "lowest_plasma_frequency_eV": 6.49, "highest_plasma_frequency_eV": 7.61, "resistivity_times_mean_free_path_along_best_axis_1e-16_ohm_m2": 11.6, "resistivity_times_mean_free_path_along_worst_axis_1e-16_ohm_m2": 14.3}, "ground_state": {"method": "r²SCAN", "program": "dft", "energy_above_hull_meV_per_atom": 71, "magnetic_order": "none"}, "notes_on_the_results": {"notes": ["The plasma frequency is 7.61 eV in the ab plane and 6.49 along c, with a root mean square of 7.25. On their own k-mesh, these sums have 0.21 states per eV and atom at the Fermi level.", "The resistivity times λ is 11.6 × 10⁻¹⁶ Ω m² in the ab plane and 14.3 along c, with a harmonic mean of 12.3.", "The remaining notes are on the crystal's structure and ground state.", "The crystal's relaxation began in space group Pmm2 with 4 atoms in the primitive cell, and ended within 0.03 Å of the higher symmetry of space group P4mm.", "Another structure of this formula, one from OQMD in space group Pmmn, lies 30 meV per atom below the crystal."]}, "run_times": {"this_property": ["r²SCAN single point with band energies, 4 runs (4 atoms, 648 k-points): from 14 s (bands at 198 k-points) to 27 s (bands at 320 k-points) on 4 vCPUs (Intel Xeon), summing to 78 s.", "r²SCAN single point with band energies (4 atoms, 648 k-points, bands at 1,276 k-points): 16 s on 16 vCPUs (Intel Xeon).", "BoltzTraP2, band interpolation and Boltzmann transport, 3 runs (4 atoms): from 10 s (3 bands, 198 irreducible k-points) to 13 s (4 bands, 1,276 irreducible k-points) on 4 vCPUs (AMD EPYC), summing to 34 s.", "Together these used 12 vCPU-minutes."]}}